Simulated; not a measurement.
{"formula": "Ba2Cu5F14", "space_group": "C2/c", "property": "band gap and magnetic moments under pressure", "method": {"name": "r²SCAN, from cells of slightly less and more volume with the shape and atoms relaxed, at 0 K", "program": "dft", "known_error": "In our tests of r²SCAN on nine mostly stiff crystals without moments, the gap's dE/d ln V was on average 1.0 eV from the measured one and its dE/dP 7 meV per GPa, though a soft crystal's error per GPa can be many times that, and those tests say nothing of a magnet's slopes."}, "notes": ["The remaining notes are on the crystal's structure and ground state.", "r²SCAN can choose the wrong magnetic order, or give one to a crystal that really has none."], "caution": "Some of these results are doubtful; see the notes after them.", "structure": {"cell": {"a": 18.123, "b": 6.637, "c": 10.358, "beta": 117.19}, "sites": [["Ba", "8f", 0.1628, 0.1165, 0.1299], ["Cu", "4e", 0, 0.1471, 0.25], ["Cu", "8f", 0.0353, 0.3592, 0.6399], ["Cu", "8f", 0.1751, 0.3808, 0.4921], ["F", "8f", 0.0314, 0.0742, 0.6412], ["F", "8f", 0.0364, 0.3526, 0.1327], ["F", "8f", 0.0769, 0.3711, 0.8883], ["F", "8f", 0.1094, 0.1482, 0.3955], ["F", "8f", 0.1409, 0.3407, 0.6408], ["F", "8f", 0.2223, 0.3654, 0.3633], ["F", "8f", 0.2506, 0.4211, 0.1059]], "relaxed_in": "r²SCAN", "starting_structure": "a measured one from the Crystallography Open Database"}, "values": {"gap_slope_with_pressure_meV_per_GPa": 5.3, "gap_slope_with_log_volume_eV": -0.32, "least_direct_gap_slope_with_log_volume_eV": -0.4, "log_moment_slope_with_log_volume": 0.02, "hydrostatic_bulk_modulus_GPa": 59.9}, "ground_state": {"method": "r²SCAN", "program": "dft", "energy_above_hull_meV_per_atom": 0, "band_gap_eV": 1.19, "magnetic_order": "antiferromagnetic"}, "notes_on_the_results": {"notes": ["With 2% less and more volume (steps of 0.02 in ln V), and the shape and atoms relaxed, in the same magnetic order, the pressure changes by +1.27 and −1.12 GPa, which is a bulk modulus of 59.9 GPa. Each 1% of volume changes a by 0.44%, b by 0.07% and c by 0.46%, and the angles too.", "The r²SCAN gap changes by +6 meV when squeezed and by −7 meV when stretched, so dE/d ln V is −0.32 eV and dE/dP is 5.3 meV per GPa.", "The least direct gap changes by +7 meV when squeezed and by −8 meV when stretched, so its dE/d ln V is −0.40 eV and its dE/dP is 6.6 meV per GPa.", "The integral of the spin density's size, which is 0.23 μB per atom, changes by −0.05% when squeezed and by +0.04% when stretched, so d ln m/d ln V is 0.02.", "A slope of under 1 eV in the volume is within the method's error, so even its sign is unsure.", "The remaining notes are on the crystal's structure and ground state.", "Without a U, the gap in r²SCAN of a compound with moments on an open d shell can be several times too narrow."]}, "run_times": {"this_property": ["r²SCAN relaxation in a fixed cell, 7 runs (42 atoms, 72 k-points, spin-polarised): from 92 s (2 steps) to 4.2 min (6 steps) on 16 vCPUs (AMD EPYC), summing to 19 min.", "r²SCAN single point with band energies, 3 runs (42 atoms, 72 k-points, bands at 28 k-points, spin-polarised): 65 to 92 s each on 16 vCPUs (AMD EPYC), summing to 4.0 min.", "Together these used 6.0 vCPU-hours."]}}